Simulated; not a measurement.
{"formula": "C14H9CuN6S", "space_group": "P-1", "property": "electric field gradients and quadrupole couplings", "method": {"name": "r²SCAN+rVV10", "program": "dft", "known_error": "In our tests on 74 crystals, 83 quadrupole couplings of various elements lay typically 10% from the measured ones, and within 25% four times in five, though small ones can be far off."}, "notes": ["The gradients are for atoms at rest. Vzz is the tensor's principal value of largest size. A coupling is the size of eQVzz/h, for the isotope's tabulated quadrupole moment Q (Stone, IAEA, INDC(NDS)-0833, 2021). A site's number counts its element's sites in the structure's order.", "Our tests had no ²H, and no ¹⁴N in a molecule. Where water or a CH₃, NH₃ or NH₄ group turns, a measured coupling is an average, and can be far smaller.", "The remaining notes are on the crystal's structure and ground state.", "r²SCAN+rVV10 puts Cu's and Ag's filled d levels too high, so such a compound's gap is typically 0.6 to 1.1 eV too narrow, and can close."], "caution": "Some of these results are doubtful; see the notes after them.", "structure": {"cell": {"a": 5.629, "b": 8.407, "c": 13.746, "alpha": 84.65, "beta": 83.71, "gamma": 85.66}, "sites": [["Cu", "2i", 0.1018, 0.3456, 0.004], ["C", "2i", 0.0156, 0.9584, 0.8866], ["C", "2i", 0.1266, 0.8248, 0.3718], ["C", "2i", 0.1541, 0.0654, 0.8275], ["C", "2i", 0.1747, 0.7465, 0.6334], ["C", "2i", 0.2523, 0.5875, 0.6543], ["C", "2i", 0.3094, 0.7546, 0.8671], ["C", "2i", 0.3665, 0.35, 0.4299], ["C", "2i", 0.3806, 0.0134, 0.7863], ["C", "2i", 0.389, 0.6201, 0.0843], ["C", "2i", 0.4192, 0.6291, 0.3552], ["C", "2i", 0.4601, 0.8544, 0.8082], ["C", "2i", 0.4614, 0.1938, 0.4468], ["C", "2i", 0.4717, 0.8762, 0.2798], ["C", "2i", 0.4879, 0.5379, 0.6229], ["N", "2i", 0.0896, 0.8041, 0.9065], ["N", "2i", 0.1956, 0.6718, 0.3925], ["N", "2i", 0.2545, 0.9324, 0.3163], ["N", "2i", 0.3135, 0.8554, 0.5842], ["N", "2i", 0.4225, 0.3338, 0.9449], ["N", "2i", 0.4363, 0.273, 0.701], ["H", "2i", -0.0063, 0.7902, 0.6582], ["H", "2i", 0.051, 0.1329, 0.5981], ["H", "2i", 0.0867, 0.1881, 0.8129], ["H", "2i", 0.1621, 1.0046, 0.081], ["H", "2i", 0.1327, 0.5034, 0.6939], ["H", "2i", 0.1842, 0.3848, 0.4578], ["H", "2i", 0.3632, 0.6296, 0.8835], ["H", "2i", 0.353, 0.1029, 0.487], ["H", "2i", 0.3656, 0.1923, 0.2218], ["S", "2i", 0.1277, 0.5497, 0.1227]], "relaxed_in": "r²SCAN+rVV10", "starting_structure": "a measured one from the Crystallography Open Database"}, "values": {"sites": {"Cu": {"Vzz_1e21_V_per_m2": -7.52, "asymmetry": 0.57, "Vzz_axis": "at 18° to its shortest bond (to N)", "isotope": "63Cu", "quadrupole_coupling_size_MHz": 40.0, "highest_NQR_line_MHz": 21.1}, "C1": {"Vzz_1e21_V_per_m2": 2.72, "asymmetry": 0.92}, "C2": {"Vzz_1e21_V_per_m2": 4.02, "asymmetry": 0.59}, "C3": {"Vzz_1e21_V_per_m2": 3.46, "asymmetry": 0.17}, "C4": {"Vzz_1e21_V_per_m2": 3.12, "asymmetry": 0.58}, "C5": {"Vzz_1e21_V_per_m2": 3.38, "asymmetry": 0.13}, "C6": {"Vzz_1e21_V_per_m2": 2.9, "asymmetry": 0.93}, "C7": {"Vzz_1e21_V_per_m2": 3.32, "asymmetry": 0.12}, "C8": {"Vzz_1e21_V_per_m2": 3.05, "asymmetry": 0.44}, "C9": {"Vzz_1e21_V_per_m2": -2.78, "asymmetry": 0.11}, "C10": {"Vzz_1e21_V_per_m2": 3.51, "asymmetry": 0.43}, "C11": {"Vzz_1e21_V_per_m2": 3.18, "asymmetry": 0.07}, "C12": {"Vzz_1e21_V_per_m2": 3.18, "asymmetry": 0.62}, "C13": {"Vzz_1e21_V_per_m2": 3.41, "asymmetry": 0.41}, "C14": {"Vzz_1e21_V_per_m2": 3.06, "asymmetry": 0.49}, "N1": {"Vzz_1e21_V_per_m2": -6.63, "asymmetry": 0.24, "isotope": "14N", "quadrupole_coupling_size_MHz": 3.28, "highest_NQR_line_MHz": 2.65}, "N2": {"Vzz_1e21_V_per_m2": -9.17, "asymmetry": 0.27, "isotope": "14N", "quadrupole_coupling_size_MHz": 4.53, "highest_NQR_line_MHz": 3.7}, "N3": {"Vzz_1e21_V_per_m2": -9.14, "asymmetry": 0.28, "isotope": "14N", "quadrupole_coupling_size_MHz": 4.52, "highest_NQR_line_MHz": 3.71}, "N4": {"Vzz_1e21_V_per_m2": -9.82, "asymmetry": 0.37, "isotope": "14N", "quadrupole_coupling_size_MHz": 4.85, "highest_NQR_line_MHz": 4.09}, "N5": {"Vzz_1e21_V_per_m2": -3.41, "asymmetry": 0.15, "isotope": "14N", "quadrupole_coupling_size_MHz": 1.68, "highest_NQR_line_MHz": 1.32}, "N6": {"Vzz_1e21_V_per_m2": -9.38, "asymmetry": 0.23, "isotope": "14N", "quadrupole_coupling_size_MHz": 4.63, "highest_NQR_line_MHz": 3.74}, "H1": {"Vzz_1e21_V_per_m2": 2.75, "asymmetry": 0.06, "isotope": "2H", "quadrupole_coupling_size_MHz": 0.19, "highest_NQR_line_MHz": 0.146}, "H2": {"Vzz_1e21_V_per_m2": 2.7, "asymmetry": 0.05, "isotope": "2H", "quadrupole_coupling_size_MHz": 0.187, "highest_NQR_line_MHz": 0.142}, "H3": {"Vzz_1e21_V_per_m2": 2.81, "asymmetry": 0.04, "isotope": "2H", "quadrupole_coupling_size_MHz": 0.194, "highest_NQR_line_MHz": 0.147}, "H4": {"Vzz_1e21_V_per_m2": 2.8, "asymmetry": 0.08, "isotope": "2H", "quadrupole_coupling_size_MHz": 0.194, "highest_NQR_line_MHz": 0.149}, "H5": {"Vzz_1e21_V_per_m2": 2.84, "asymmetry": 0.04, "isotope": "2H", "quadrupole_coupling_size_MHz": 0.196, "highest_NQR_line_MHz": 0.149}, "H6": {"Vzz_1e21_V_per_m2": 2.79, "asymmetry": 0.04, "isotope": "2H", "quadrupole_coupling_size_MHz": 0.193, "highest_NQR_line_MHz": 0.146}, "H7": {"Vzz_1e21_V_per_m2": 2.81, "asymmetry": 0.08, "isotope": "2H", "quadrupole_coupling_size_MHz": 0.194, "highest_NQR_line_MHz": 0.15}, "H8": {"Vzz_1e21_V_per_m2": 2.67, "asymmetry": 0.09, "isotope": "2H", "quadrupole_coupling_size_MHz": 0.185, "highest_NQR_line_MHz": 0.143}, "H9": {"Vzz_1e21_V_per_m2": 2.88, "asymmetry": 0.04, "isotope": "2H", "quadrupole_coupling_size_MHz": 0.199, "highest_NQR_line_MHz": 0.151}, "S": {"Vzz_1e21_V_per_m2": 20.9, "asymmetry": 0.23, "isotope": "33S", "quadrupole_coupling_size_MHz": 35.0, "highest_NQR_line_MHz": 17.7}}}, "ground_state": {"method": "r²SCAN+rVV10", "program": "dft", "energy_above_hull_meV_per_atom": 238, "magnetic_order": "none"}, "notes_on_the_results": {"notes": ["By Löwdin's projections, Cu's d orbitals hold 9.73 electrons, and dxy + dx²−y² − (dxz + dyz)/2 − dz² is +0.07, with z along the axis of Vzz. These counts move charge from anions to cations, so they compare only between sites with like neighbours, and to about 0.03 electron. A positive imbalance makes Vzz more positive, but uneven p orbitals, which aren't counted, often outweigh it.", "Where the asymmetry is near 1, Vzz's sign and axis say little."]}, "run_times": {"this_property": ["r²SCAN+rVV10 single point with electric field gradients (62 atoms, 72 k-points): 39 s on 16 vCPUs (AMD EPYC).", "r²SCAN+rVV10 single point (62 atoms, 72 k-points): 60 s on 16 vCPUs (AMD EPYC).", "Together these used 26 vCPU-minutes."]}}